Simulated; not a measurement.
{"formula": "La3MgGa2", "space_group": "P-3m1", "property": "electric field gradients and quadrupole couplings", "method": {"name": "r²SCAN", "program": "dft", "known_error": "In our tests on 74 crystals, 83 quadrupole couplings of various elements lay typically 10% from the measured ones, and within 25% four times in five, though small ones can be far off."}, "caution": "Some of these results are doubtful; see the notes after them.", "structure": {"cell": {"a": 5.408, "c": 13.325}, "sites": [["La", "2c", 0, 0, 0.2362], ["La", "2d", "1/3", "2/3", 0.0676], ["La", "2d", "1/3", "2/3", 0.5796], ["Mg", "2d", "1/3", "2/3", 0.3247], ["Ga", "1a", 0, 0, 0], ["Ga", "1b", 0, 0, 0.5], ["Ga", "2d", "1/3", "2/3", 0.818]], "relaxed_in": "r²SCAN", "starting_structure": "a calculated one from the Alexandria database"}, "values": {"sites": null}, "ground_state": {"method": "r²SCAN", "program": "dft", "energy_above_hull_meV_per_atom": 61, "magnetic_order": "none"}, "notes_on_the_results": {"notes": ["The gradients are for atoms at rest. Vzz is the tensor's principal value of largest size, in 10²¹ V/m², and η its asymmetry. C_Q is the size of eQVzz/h, for ⁶⁹Ga, which has spin 3/2 and Q = +171 mb (Stone, IAEA, INDC(NDS)-0833, 2021). A site's number counts its element's sites in the structure's order. None is given as a value, since a gradient at Ga didn't settle.", "At Ga1, Vzz = +0.22 along c (towards a neighbouring La) and η = 0, so ⁶⁹Ga has C_Q = 0.893 MHz and its NQR line at 0.446 MHz. A coarser mesh of k-points changes it by 12%.", "At Ga2, Vzz = +2.33 along c (towards a neighbouring La) and η = 0, so ⁶⁹Ga has C_Q = 9.63 MHz and its NQR line at 4.81 MHz.", "The gradient at Ga3 didn't settle, since its Vzz of about −0.20 changes by 0.07 on a coarser mesh of k-points.", "By Löwdin's projections, Ga1's p orbital along the axis of Vzz holds 0.72 electrons, and the two across it 0.74 each on average; Ga2's p orbital along the axis of Vzz holds 0.84 electrons, and the two across it 0.85 each on average. These counts move charge from anions to cations, so they compare only between sites with like neighbours, and to about 0.03 electron. In our tests an imbalance of under 0.2 electron followed the gradient poorly.", "Vzz at other sites: La1 −2.27, La2 +1.77, La3 −1.80, Mg −0.23.", "At another element's site that isn't called unsure, a coarser mesh of k-points may change the gradient by up to a quarter, or by 0.04 × 10²¹ V/m² where it is small."]}, "run_times": {"this_property": ["r²SCAN single point with electric field gradients (12 atoms, 576 k-points): 10 s on 16 vCPUs (AMD EPYC).", "r²SCAN single point with electric field gradients (12 atoms, 243 k-points): 30 s on 4 vCPUs (Intel Xeon).", "r²SCAN single point (12 atoms, 243 k-points): 41 s on 4 vCPUs (Intel Xeon).", "Together these used 7.4 vCPU-minutes."]}}